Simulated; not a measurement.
{"material": "amorphous SiO₂/largely crystalline HfO₂ with an oxide layer of 75% W and 25% Ge", "family": "dipole layers between amorphous silica and largely crystalline hafnia", "design": {"dopant": "W", "codopant": "Ge", "share": 25}, "added_cations_1e14_per_cm2": {"Ge": 1.81, "W": 5.44}, "method": "Learned potentials made this structure. NEP89 quenched the two films, and PET-MAD relaxed them, and then, with every mass set to 25 u, melted the middle of the stack at 5000 K, held it at 3200 K for 4.5 ps, cooled it to 1400 K in 9 ps and then to 100 K, and relaxed it. r²SCAN at 500 eV (PAW, Γ point, dipole correction) then relaxed it for up to 12 steps, towards 0.12 eV/Å. Atoms tagged 0 stayed where the potentials put them, and those tagged 2 moved as one body. The undoped stacks' and crystalline oxides' values were calculated beforehand in the DFT code, with the same PAW files. A threshold shift is the vacuum step of a blank, which is the same stack with a layer of HfO₂, less this stack's.", "check_against_measurements": "This method missed its check: for six elements, differences between mean shifts were 0.32 V off, where 0.25 was allowed and predicting no change gives 0.44. That supports a large change's direction, and not its size. The other quantities are unchecked. No measured shift was compared for Ge. No measured shift was compared for W.", "limits": "There is no silicon channel, gate metal or fixed charge, and the layer was put at the interface by hand. The potentials have no explicit long-range electrostatics. PET-MAD's energies favour large dipoles more than r²SCAN's do, so it probably exaggerates differences between layers. The slab's free faces can set its gap. The melt's height is fixed by an assumed volume for each oxide, which the added thickness mostly repeats.", "note": "This is one small glass. Its step scatters from glass to glass by 0.6 to 1.2 V, depending on the layer, so only the mean of many is a prediction. A state's shares are as the DFT code divides it among the atoms, and another division would give other shares.", "zero_of_the_shifts": "The blank only adds HfO₂ to HfO₂, which should shift nothing, yet its vacuum step lies 0.26 ± 0.05 V from that of the stack with no layer, for an unknown cause. So the zero of these shifts is unsure by about that much, and those from the blank were mostly more negative than the measured ones.", "threshold_shift_of_all_cells_V": {"mean": -0.291, "standard_error": 0.09, "cells": 120, "mean_from_the_stack_with_no_layer": -0.028}, "r2SCAN": {"vacuum_step_hafnia_less_silica_eV": -1.678, "slab_gap_eV": 3.095, "highest_filled_state_shares": {"O": 0.94, "Si": 0.0, "Hf": 0.05, "W": 0.01, "Ge": 0.0}, "lowest_empty_state_shares": {"O": 0.37, "Si": 0.0, "Hf": 0.04, "W": 0.59, "Ge": 0.0}, "threshold_shift_V": 0.794, "largest_force_left_eV_per_angstrom": 0.091, "dopants": {"Ge": {"effective_coordination_number": 3.97, "oxygen_bond_angstrom": 1.743, "share_of_its_oxygens_on_Si": 0.14, "share_of_its_oxygens_on_Hf": 0.43}, "W": {"effective_coordination_number": 4.31, "oxygen_bond_angstrom": 1.824, "share_of_its_oxygens_on_Si": 0.04, "share_of_its_oxygens_on_Hf": 0.62}}, "Si_O_Si_bridges": 46, "oxygens_on_one_Si": 4, "O_O_bonds": 0}, "structure_from_the_learned_potentials": {"cell_angstrom": [10.5, 10.5, 30.0], "elements": "O Si O O O O Si O O O Si O O Si O O Si Si Si O O Si O O O Si Si O Si O O O Si O O Si Si O O Si O Si O Si O O O O Si Si O O Si O O Si O O Si O O O O O O O Si O O O Si O O O Hf O O O O O Hf O O Hf O O Hf O O O Hf O O O Hf O O O Hf O Hf O O O O O O O O O O O Hf O O Hf Hf Hf O O Hf O O Hf Hf Hf Hf Hf Hf Hf O O O Hf Hf Hf O O O O O O Hf O O W O O W O O W W Ge O O O O O O O O O O W O Ge O O O O W O O", "tags": "010010001011001101110100101100110100100110001000000100100001011101101111112212221112112212212112212111222112122222112122222121222111111121111212111111111111111111111111111111", "positions_angstrom": [[7.891, 5.193, 6.231], [9.28, 1.878, 10.316], [6.822, 0.282, 7.961], [1.609, 0.13, 7.912], [1.901, 1.647, 10.187], [0.536, 1.276, 5.79], [8.693, 3.921, 6.896], [8.406, 7.182, 7.933], [3.46, 9.249, 11.707], [0.491, 7.145, 7.825], [8.775, 4.844, 9.968], [7.78, 1.701, 9.771], [2.058, 3.404, 5.282], [9.74, 7.282, 8.871], [9.864, 6.076, 9.964], [6.706, 8.416, 9.768], [4.563, 2.6, 8.17], [2.406, 8.192, 11.154], [2.175, 5.214, 11.383], [7.391, 5.672, 10.328], [5.439, 8.671, 7.665], [9.967, 9.415, 11.09], [3.94, 5.146, 5.143], [1.858, 6.798, 5.552], [2.462, 5.353, 9.772], [4.308, 0.776, 5.841], [6.302, 6.938, 10.407], [0.992, 8.928, 11.382], [6.03, 9.64, 8.815], [7.02, 7.79, 5.758], [5.8, 9.802, 12.381], [3.998, 1.317, 11.801], [7.302, 1.797, 8.227], [9.669, 8.734, 9.625], [4.41, 7.724, 5.397], [0.564, 7.515, 6.229], [5.855, 8.343, 13.143], [9.622, 7.086, 5.601], [4.414, 2.258, 5.093], [3.177, 2.394, 10.904], [9.711, 0.556, 11.196], [1.221, 1.483, 8.714], [6.127, 2.892, 8.268], [3.434, 6.524, 5.879], [0.738, 5.034, 12.188], [3.928, 3.719, 7.216], [5.436, 10.142, 5.484], [4.317, 1.161, 7.433], [8.194, 6.815, 6.352], [3.628, 3.622, 5.627], [8.135, 2.38, 6.943], [2.568, 6.729, 11.92], [0.884, 2.815, 6.211], [3.536, 6.479, 7.489], [10.144, 1.628, 8.969], [1.424, 10.497, 6.29], [8.848, 4.271, 8.456], [2.868, 0.084, 5.553], [5.616, 8.594, 6.048], [8.508, 9.627, 15.952], [0.703, 9.109, 5.971], [5.962, 7.202, 11.978], [2.855, 3.756, 11.748], [5.047, 10.398, 9.865], [10.112, 3.799, 6.122], [4.064, 2.822, 9.652], [3.441, 6.508, 9.091], [1.507, 2.741, 7.727], [4.95, 6.378, 9.688], [9.053, 8.787, 12.25], [4.603, 10.345, 11.439], [2.76, 7.906, 9.59], [5.643, 0.028, 14.851], [4.863, 6.551, 16.333], [10.16, 0.611, 23.378], [8.412, 9.995, 23.091], [8.653, 9.865, 19.655], [6.66, 9.673, 24.903], [8.411, 7.271, 22.899], [8.408, 2.021, 22.892], [8.08, 3.259, 17.31], [6.667, 4.54, 16.25], [8.139, 1.925, 18.692], [4.909, 8.525, 24.48], [8.506, 7.232, 19.352], [9.625, 3.29, 20.54], [1.409, 8.527, 24.484], [1.409, 4.748, 23.094], [4.06, 9.337, 16.722], [4.909, 9.996, 23.088], [8.409, 3.272, 24.478], [2.939, 0.78, 21.282], [8.41, 4.746, 23.091], [8.303, 1.006, 14.315], [8.69, 8.223, 21.001], [3.161, 1.98, 24.847], [3.164, 7.231, 24.856], [1.188, 4.709, 20.188], [6.66, 5.86, 23.382], [3.03, 8.554, 20.901], [8.392, 8.759, 17.927], [9.999, 6.208, 21.284], [4.907, 4.748, 23.092], [6.656, 7.232, 24.851], [6.659, 1.98, 24.845], [1.635, 9.505, 18.48], [7.717, 4.915, 18.508], [4.906, 7.272, 22.896], [3.364, 3.17, 20.661], [4.907, 2.022, 22.891], [10.156, 1.979, 24.85], [1.409, 9.997, 23.091], [3.159, 0.611, 23.376], [1.406, 7.274, 22.901], [4.574, 0.395, 19.104], [9.572, 5.18, 19.561], [8.411, 8.524, 24.482], [4.807, 4.639, 20.477], [3.158, 9.673, 24.904], [1.406, 2.024, 22.894], [4.908, 3.272, 24.477], [10.161, 9.671, 24.907], [10.157, 7.229, 24.86], [1.648, 9.93, 20.492], [10.159, 5.862, 23.385], [1.56, 6.75, 20.634], [1.408, 3.274, 24.48], [6.661, 0.609, 23.376], [3.158, 5.862, 23.384], [5.086, 7.771, 20.886], [6.712, 0.847, 21.277], [2.362, 3.84, 17.163], [5.043, 5.324, 18.643], [4.855, 1.566, 20.698], [8.537, 1.438, 20.515], [1.265, 2.82, 20.751], [6.659, 4.42, 24.905], [6.731, 8.657, 21.312], [2.673, 7.125, 18.82], [6.714, 2.014, 16.39], [5.434, 8.11, 18.901], [10.159, 4.42, 24.907], [9.102, 8.566, 14.19], [3.157, 4.42, 24.907], [9.261, 3.482, 10.813], [10.204, 1.297, 14.665], [3.363, 5.982, 21.276], [0.299, 8.537, 20.845], [6.248, 5.84, 17.355], [9.484, 2.377, 16.121], [0.664, 4.339, 15.243], [0.938, 2.922, 17.172], [7.075, 0.439, 15.649], [3.99, 7.919, 15.697], [8.797, 4.443, 13.749], [2.252, 7.575, 16.062], [4.482, 8.065, 14.049], [1.203, 1.547, 15.895], [7.149, 8.244, 14.1], [10.203, 8.304, 17.14], [10.055, 4.068, 17.812], [0.171, 2.315, 13.376], [0.071, 10.077, 14.242], [6.697, 10.016, 17.415], [10.375, 5.072, 13.855], [7.371, 7.21, 17.03], [5.105, 9.612, 18.099], [1.133, 2.064, 18.798], [0.41, 6.59, 18.739], [6.167, 5.997, 21.172], [10.478, 0.83, 21.147], [1.426, 7.858, 17.716], [5.973, 3.108, 20.233], [10.095, 6.827, 14.304]]}, "structure_after_r2SCAN": {"cell_angstrom": [10.5, 10.5, 30.0], "elements": "O Si O O O O Si O O O Si O O Si O O Si Si Si O O Si O O O Si Si O Si O O O Si O O Si Si O O Si O Si O Si O O O O Si Si O O Si O O Si O O Si O O O O O O O Si O O O Si O O O Hf O O O O O Hf O O Hf O O Hf O O O Hf O O O Hf O O O Hf O Hf O O O O O O O O O O O Hf O O Hf Hf Hf O O Hf O O Hf Hf Hf Hf Hf Hf Hf O O O Hf Hf Hf O O O O O O Hf O O W O O W O O W W Ge O O O O O O O O O O W O Ge O O O O W O O", "tags": "010010001011001101110100101100110100100110001000000100100001011101101111112212221112112212212112212111222112122222112122222121222111111121111212111111111111111111111111111111", "positions_angstrom": [[7.891, 5.193, 6.231], [9.282, 1.878, 10.313], [6.822, 0.282, 7.961], [1.609, 0.13, 7.912], [1.905, 1.66, 10.186], [0.536, 1.276, 5.79], [8.693, 3.921, 6.896], [8.406, 7.182, 7.933], [3.554, 9.244, 11.708], [0.491, 7.145, 7.825], [8.787, 4.841, 9.962], [7.783, 1.705, 9.769], [2.058, 3.404, 5.282], [9.74, 7.282, 8.871], [9.874, 6.074, 9.957], [6.725, 8.431, 9.756], [4.563, 2.6, 8.17], [2.477, 8.224, 11.134], [2.218, 5.239, 11.359], [7.409, 5.671, 10.317], [5.439, 8.671, 7.665], [10.035, 9.428, 11.071], [3.94, 5.146, 5.143], [1.858, 6.798, 5.552], [2.484, 5.376, 9.752], [4.308, 0.776, 5.841], [6.341, 6.948, 10.392], [1.084, 9.004, 11.31], [6.03, 9.64, 8.815], [7.02, 7.79, 5.758], [5.927, 9.873, 12.277], [4.014, 1.329, 11.796], [7.302, 1.797, 8.227], [9.681, 8.728, 9.632], [4.41, 7.724, 5.397], [0.564, 7.515, 6.229], [6.019, 8.438, 13.073], [9.622, 7.086, 5.601], [4.414, 2.258, 5.093], [3.183, 2.402, 10.904], [9.724, 0.555, 11.184], [1.221, 1.483, 8.714], [6.127, 2.892, 8.268], [3.434, 6.524, 5.879], [0.768, 5.069, 12.142], [3.928, 3.719, 7.216], [5.436, 10.142, 5.484], [4.317, 1.161, 7.433], [8.194, 6.815, 6.352], [3.628, 3.622, 5.627], [8.135, 2.38, 6.943], [2.603, 6.756, 11.901], [0.884, 2.815, 6.211], [3.536, 6.479, 7.489], [10.143, 1.631, 8.965], [1.424, 10.497, 6.29], [8.848, 4.271, 8.456], [2.868, 0.084, 5.553], [5.616, 8.594, 6.048], [8.741, 9.874, 15.824], [0.703, 9.109, 5.971], [6.082, 7.237, 11.972], [2.883, 3.781, 11.734], [5.036, 10.417, 9.833], [10.112, 3.799, 6.122], [4.066, 2.826, 9.65], [3.476, 6.521, 9.083], [1.507, 2.741, 7.727], [4.977, 6.384, 9.699], [9.212, 8.764, 12.275], [4.652, 10.376, 11.418], [2.824, 7.932, 9.574], [5.888, 0.291, 14.691], [5.155, 6.804, 16.215], [10.422, 0.864, 23.22], [8.674, 10.248, 22.934], [8.913, 10.136, 19.522], [6.922, 9.926, 24.745], [8.673, 7.524, 22.741], [8.67, 2.275, 22.734], [8.378, 3.475, 17.139], [6.992, 4.795, 16.055], [8.332, 2.208, 18.568], [5.171, 8.779, 24.322], [8.733, 7.501, 19.209], [9.906, 3.528, 20.388], [1.671, 8.78, 24.326], [1.67, 5.002, 22.936], [4.295, 9.571, 16.591], [5.171, 10.249, 22.931], [8.671, 3.526, 24.32], [3.202, 1.037, 21.13], [8.672, 5.0, 22.934], [8.57, 1.21, 14.166], [8.961, 8.473, 20.853], [3.422, 2.233, 24.69], [3.426, 7.484, 24.698], [1.455, 4.954, 20.027], [6.921, 6.113, 23.225], [3.269, 8.805, 20.711], [8.629, 9.023, 17.797], [10.253, 6.453, 21.122], [5.169, 5.001, 22.935], [6.918, 7.485, 24.693], [6.92, 2.234, 24.688], [1.858, 9.743, 18.332], [8.033, 5.162, 18.318], [5.168, 7.526, 22.738], [3.629, 3.428, 20.494], [5.169, 2.275, 22.734], [10.418, 2.232, 24.693], [1.671, 10.25, 22.933], [3.421, 0.864, 23.219], [1.668, 7.528, 22.744], [4.824, 0.675, 18.944], [9.861, 5.405, 19.398], [8.673, 8.778, 24.324], [5.064, 4.909, 20.296], [3.42, 9.926, 24.746], [1.668, 2.277, 22.736], [5.17, 3.526, 24.32], [10.423, 9.925, 24.749], [10.419, 7.483, 24.702], [1.894, 10.201, 20.337], [10.421, 6.116, 23.228], [1.825, 7.01, 20.47], [1.67, 3.528, 24.322], [6.923, 0.862, 23.218], [3.42, 6.116, 23.227], [5.364, 8.045, 20.741], [6.96, 1.097, 21.122], [2.662, 3.93, 17.046], [5.368, 5.542, 18.463], [5.114, 1.843, 20.548], [8.783, 1.686, 20.37], [1.536, 3.068, 20.611], [6.92, 4.674, 24.748], [6.998, 8.918, 21.186], [2.916, 7.365, 18.638], [6.962, 2.288, 16.212], [5.723, 8.394, 18.758], [10.42, 4.673, 24.75], [9.258, 8.611, 14.208], [3.419, 4.674, 24.75], [9.263, 3.481, 10.814], [10.483, 1.338, 14.584], [3.623, 6.24, 21.12], [0.56, 8.792, 20.695], [6.571, 6.074, 17.176], [9.771, 2.392, 16.092], [0.92, 4.38, 15.166], [1.223, 3.037, 17.044], [7.318, 0.705, 15.493], [4.21, 8.129, 15.606], [8.96, 4.365, 13.851], [2.478, 7.785, 15.908], [4.634, 8.237, 13.952], [1.498, 1.64, 15.784], [7.296, 8.366, 14.057], [10.429, 8.534, 16.967], [10.358, 4.234, 17.66], [0.476, 2.321, 13.278], [0.281, 10.114, 14.161], [6.936, 10.293, 17.266], [10.503, 5.09, 13.846], [7.68, 7.462, 16.849], [5.348, 9.881, 17.951], [1.394, 2.215, 18.695], [0.645, 6.856, 18.596], [6.42, 6.263, 21.01], [10.731, 1.077, 21.016], [1.655, 8.109, 17.558], [6.249, 3.392, 20.156], [10.178, 6.824, 14.325]]}, "run_times": ["melt and quench of 2 cells with the learned potential PET-MAD, 64 runs (174 atoms): 2,269 to 6,109 s each on 4 vCPUs (AMD EPYC, Intel Xeon).", "r²SCAN relaxation, 127 runs (174 atoms): 127 to 1,361 s each on 16 vCPUs (AMD EPYC, Intel Xeon).", "HSE06 single point, 4 runs (174 atoms): 421 to 807 s each on 16 vCPUs (AMD EPYC, Intel Xeon)."]}